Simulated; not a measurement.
{"formula": "FeTc3O12", "space_group": "R3c", "property": "orbital make-up of the electronic states", "method": {"name": "r²SCAN, with Löwdin's projections of the states", "program": "our DFT code", "known_error": "In our tests on 61 crystals, our DFT code and VASP agreed within 0.05 eV on a centre and 1 point on a share nine times in ten, but another choice of orbitals often changes a share by 10 to 60% of itself, and typically moves a centre by 0.1 eV, or by 0.3 for an early metal's d and 0.7 for a metal's p."}, "notes": ["Our DFT code projects the states on free atoms' orbitals, made orthogonal by Löwdin's method, and our own script averages over energy, so counts and shares are approximate.", "A shell's centre is the mean energy of the middle 80% of its filled states, over all its element's atoms, and its marks are the means around their 10% and 90% points. Its count includes its share of the bonds, so a formally empty shell has one too.", "What a shell has below the lowest energy that is counted, as in the 2s bands of N, O and F, is left out, so its count can be short.", "Energies are from the valence-band top, and states are counted down to −12 eV. A shell may have gaps between its marks, so its centre is a mean and needn't be a level. Weight in a distant band can pull a mark far out, and the centre too.", "The shares of the highest filled and the lowest empty state are means over any states that are degenerate with them. Those within 0.3 eV can differ, since a flatter band nearby can outweigh that state.", "The rest of the states lies in shells that aren't named, such as most elements' outer s, or in no orbital, as between the atoms. Most metals' empty p shells aren't projected on, so their neighbours' counts and shares take in part of that weight.", "The remaining notes are on the crystal's structure and ground state.", "r²SCAN can choose the wrong magnetic order, or give one to a crystal that really has none."], "caution": "The crystal's structure or ground state is in some doubt; see the notes after the results.", "values": {"filled_shells": {"Fe 3d": {"electrons_per_atom": 5.7, "centre_eV": -3.84, "lower_mark_eV": -6.0, "upper_mark_eV": -0.7}, "Tc 4d": {"electrons_per_atom": 4.2, "centre_eV": -4.5, "lower_mark_eV": -5.5, "upper_mark_eV": -3.5}, "O 2p": {"electrons_per_atom": 4.6, "centre_eV": -2.25, "lower_mark_eV": -5.0, "upper_mark_eV": -0.6}}, "shares_within_0.3_eV_of_the_valence_band_top_percent": {"O 2p": 67, "Fe 3d": 25, "Tc 4d": 3, "the rest": 5}, "shares_within_0.3_eV_of_the_conduction_band_bottom_percent": {"Fe 3d": 74, "O 2p": 16, "Tc 4d": 9, "the rest": 1}, "shares_of_the_highest_filled_state_percent": {"O 2p": 67, "Fe 3d": 25, "Tc 4d": 3, "the rest": 5}, "shares_of_the_lowest_empty_state_percent": {"Fe 3d": 72, "O 2p": 15, "Tc 4d": 11, "the rest": 1}}, "structure": {"cell": {"a": 8.497, "c": 27.601}, "sites": [["Fe", "6a", 0, 0, 0], ["Tc", "18b", 0.0097, 0.3043, 0.0904], ["O", "18b", 0.0754, 0.218, 0.0414], ["O", "18b", 0.1915, 0.3936, 0.2913], ["O", "18b", 0.1748, 0.4206, 0.4029], ["O", "18b", 0.1993, 0.4511, 0.1252]], "relaxed_in": "r²SCAN", "starting_structure": "a calculated one from the Alexandria database"}, "ground_state": {"method": "r²SCAN", "program": "our DFT code", "energy_above_hull_meV_per_atom": 0, "magnetic_order": "antiferromagnetic"}, "notes_on_the_results": {"notes": ["The remaining notes are on the crystal's structure and ground state.", "Without a U, the gap in r²SCAN of a compound with moments on an open d shell can be several times too narrow."]}, "run_times": {"this_property": ["Our DFT code, r²SCAN single point with density of states (32 atoms, 4×4×4 k-mesh, 8×8×8 k-mesh for the density of states, spin-polarised): 6.8 min on 16 vCPUs (Intel Xeon)."]}}